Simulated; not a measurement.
{"formula": "Sr3B2S6", "space_group": "C2/c", "property": "infrared spectrum", "method": {"name": "r²SCAN, from the harmonic vibrations at Γ and the Born charges", "program": "dft", "known_error": "In our tests of r²SCAN on 200 measured infrared and Raman lines of 41 crystals, half of the frequencies were within 1.6% and nine in ten within 7%, soft ones worst, but no intensity was compared with a measurement."}, "notes": ["By symmetry, the optical modes are 16Ag + 17Bg, seen in Raman spectra alone; and 15Au + 15Bu, seen in infrared spectra alone.", "The lines are at their harmonic, transverse frequencies. Stability away from Γ wasn't calculated. Intensities are areas, averaged over directions and for a mole of the formula as it's written. A relative one has the largest as 100, and is null where symmetry forbids the line. Brackets give the direction of the field that is absorbed. Only the main shares of the kinetic energy are given. A line with no motion named may still stretch bonds.", "The remaining notes are on the crystal's structure and ground state.", "The gap in r²SCAN is typically 20 to 30% too narrow, by our tests."], "caution": "Some of these results are doubtful; see the notes after them.", "structure": {"cell": {"a": 10.241, "b": 6.646, "c": 15.512, "beta": 102.3}, "sites": [["Sr", "4e", 0, 0.0192, 0.25], ["Sr", "8f", 0.1628, 0.4862, 0.5868], ["B", "8f", 0.1386, 0.3967, 0.8649], ["S", "8f", 0.0744, 0.2027, 0.9294], ["S", "8f", 0.111, 0.3416, 0.3923], ["S", "8f", 0.2218, 0.3069, 0.7801]], "relaxed_in": "r²SCAN", "starting_structure": "a measured one from the Crystallography Open Database"}, "values": {"infrared_active_lines": 30, "strongest_line_cm-1": 860, "its_intensity_km_per_mol": 975, "total_intensity_km_per_mol": 4210, "highest_polar_longitudinal_frequency_cm-1": 888, "lines": [{"frequency_cm-1": 44, "symmetry": "Ag", "relative_intensity": null, "raman_active": true, "kinetic_energy": "Sr 53%, S 42%"}, {"frequency_cm-1": 59, "symmetry": "Bg", "relative_intensity": null, "raman_active": true, "kinetic_energy": "Sr 70%, S 28%"}, {"frequency_cm-1": 64, "symmetry": "Au (∥ b)", "relative_intensity": 0, "raman_active": false, "kinetic_energy": "Sr 61%, S 35%"}, {"frequency_cm-1": 66, "symmetry": "Bu (⊥ b)", "relative_intensity": 0, "raman_active": false, "kinetic_energy": "Sr 72%, S 26%"}, {"frequency_cm-1": 73, "symmetry": "Bg", "relative_intensity": null, "raman_active": true, "kinetic_energy": "Sr 77%, S 21%"}, {"frequency_cm-1": 75, "symmetry": "Ag", "relative_intensity": null, "raman_active": true, "kinetic_energy": "Sr 74%, S 24%"}, {"frequency_cm-1": 80, "symmetry": "Bg", "relative_intensity": null, "raman_active": true, "kinetic_energy": "Sr 79%, S 20%"}, {"frequency_cm-1": 83, "symmetry": "Au (∥ b)", "relative_intensity": 0, "raman_active": false, "kinetic_energy": "Sr 73%, S 26%"}, {"frequency_cm-1": 83, "symmetry": "Ag", "relative_intensity": null, "raman_active": true, "kinetic_energy": "Sr 79%, S 20%"}, {"frequency_cm-1": 85, "symmetry": "Bu (⊥ b)", "relative_intensity": 2, "raman_active": false, "kinetic_energy": "Sr 89%"}, {"frequency_cm-1": 91, "symmetry": "Au (∥ b)", "relative_intensity": 0, "raman_active": false, "kinetic_energy": "Sr 61%, S 35%"}, {"frequency_cm-1": 94, "symmetry": "Bg", "relative_intensity": null, "raman_active": true, "kinetic_energy": "Sr 73%, S 25%"}, {"frequency_cm-1": 115, "symmetry": "Ag", "relative_intensity": null, "raman_active": true, "kinetic_energy": "Sr 61%, S 36%"}, {"frequency_cm-1": 120, "symmetry": "Au (∥ b)", "relative_intensity": 0, "raman_active": false, "kinetic_energy": "S 83%, Sr 15%", "motion": "turns BS₃ groups"}, {"frequency_cm-1": 122, "symmetry": "Bg", "relative_intensity": null, "raman_active": true, "kinetic_energy": "Sr 57%, S 40%"}, {"frequency_cm-1": 125, "symmetry": "Bu (⊥ b)", "relative_intensity": 11, "raman_active": false, "kinetic_energy": "S 54%, Sr 44%"}, {"frequency_cm-1": 127, "symmetry": "Ag", "relative_intensity": null, "raman_active": true, "kinetic_energy": "S 62%, Sr 37%"}, {"frequency_cm-1": 128, "symmetry": "Bg", "relative_intensity": null, "raman_active": true, "kinetic_energy": "S 62%, Sr 31%", "motion": "shifts BS₃ groups"}, {"frequency_cm-1": 132, "symmetry": "Bu (⊥ b)", "relative_intensity": 27, "raman_active": false, "kinetic_energy": "S 54%, Sr 38%"}, {"frequency_cm-1": 136, "symmetry": "Bu (⊥ b)", "relative_intensity": 0, "raman_active": false, "kinetic_energy": "S 50%, Sr 49%"}, {"frequency_cm-1": 138, "symmetry": "Au (∥ b)", "relative_intensity": 28, "raman_active": false, "kinetic_energy": "S 55%, Sr 38%"}, {"frequency_cm-1": 139, "symmetry": "Ag", "relative_intensity": null, "raman_active": true, "kinetic_energy": "S 62%, Sr 32%"}, {"frequency_cm-1": 143, "symmetry": "Bu (⊥ b)", "relative_intensity": 30, "raman_active": false, "kinetic_energy": "S 53%, Sr 41%"}, {"frequency_cm-1": 148, "symmetry": "Bg", "relative_intensity": null, "raman_active": true, "kinetic_energy": "S 74%, Sr 24%"}, {"frequency_cm-1": 149, "symmetry": "Au (∥ b)", "relative_intensity": 0, "raman_active": false, "kinetic_energy": "S 74%, Sr 24%", "motion": "turns BS₃ groups"}, {"frequency_cm-1": 152, "symmetry": "Ag", "relative_intensity": null, "raman_active": true, "kinetic_energy": "S 83%"}, {"frequency_cm-1": 155, "symmetry": "Bg", "relative_intensity": null, "raman_active": true, "kinetic_energy": "S 83%, Sr 17%", "motion": "turns BS₃ groups"}, {"frequency_cm-1": 156, "symmetry": "Bu (⊥ b)", "relative_intensity": 10, "raman_active": false, "kinetic_energy": "S 73%, Sr 24%"}, {"frequency_cm-1": 156, "symmetry": "Au (∥ b)", "relative_intensity": 7, "raman_active": false, "kinetic_energy": "S 67%, Sr 29%"}, {"frequency_cm-1": 157, "symmetry": "Ag", "relative_intensity": null, "raman_active": true, "kinetic_energy": "S 77%", "motion": "shifts BS₃ groups"}, {"frequency_cm-1": 164, "symmetry": "Bu (⊥ b)", "relative_intensity": 10, "raman_active": false, "kinetic_energy": "S 69%, Sr 27%"}, {"frequency_cm-1": 165, "symmetry": "Ag", "relative_intensity": null, "raman_active": true, "kinetic_energy": "S 88%", "motion": "turns BS₃ groups"}, {"frequency_cm-1": 170, "symmetry": "Bg", "relative_intensity": null, "raman_active": true, "kinetic_energy": "S 66%, Sr 27%"}, {"frequency_cm-1": 174, "symmetry": "Au (∥ b)", "relative_intensity": 3, "raman_active": false, "kinetic_energy": "S 88%", "motion": "turns BS₃ groups"}, {"frequency_cm-1": 177, "symmetry": "Ag", "relative_intensity": null, "raman_active": true, "kinetic_energy": "S 72%, Sr 24%"}, {"frequency_cm-1": 177, "symmetry": "Bg", "relative_intensity": null, "raman_active": true, "kinetic_energy": "S 67%, Sr 28%"}, {"frequency_cm-1": 182, "symmetry": "Au (∥ b)", "relative_intensity": 3, "raman_active": false, "kinetic_energy": "S 63%, Sr 30%"}, {"frequency_cm-1": 192, "symmetry": "Bg", "relative_intensity": null, "raman_active": true, "kinetic_energy": "S 81%", "motion": "turns BS₃ groups"}, {"frequency_cm-1": 197, "symmetry": "Bu (⊥ b)", "relative_intensity": 2, "raman_active": false, "kinetic_energy": "S 96%", "motion": "turns BS₃ groups"}, {"frequency_cm-1": 275, "symmetry": "Ag", "relative_intensity": null, "raman_active": true, "kinetic_energy": "S 97%", "motion": "bends BS₃ groups"}, {"frequency_cm-1": 275, "symmetry": "Au (∥ b)", "relative_intensity": 3, "raman_active": false, "kinetic_energy": "S 95%", "motion": "bends BS₃ groups"}, {"frequency_cm-1": 290, "symmetry": "Bu (⊥ b)", "relative_intensity": 5, "raman_active": false, "kinetic_energy": "S 96%", "motion": "bends BS₃ groups"}, {"frequency_cm-1": 292, "symmetry": "Bg", "relative_intensity": null, "raman_active": true, "kinetic_energy": "S 97%", "motion": "bends BS₃ groups"}, {"frequency_cm-1": 311, "symmetry": "Bu (⊥ b)", "relative_intensity": 2, "raman_active": false, "kinetic_energy": "S 95%", "motion": "bends BS₃ groups"}, {"frequency_cm-1": 311, "symmetry": "Bg", "relative_intensity": null, "raman_active": true, "kinetic_energy": "S 95%", "motion": "bends BS₃ groups"}, {"frequency_cm-1": 312, "symmetry": "Au (∥ b)", "relative_intensity": 3, "raman_active": false, "kinetic_energy": "S 95%", "motion": "bends BS₃ groups"}, {"frequency_cm-1": 312, "symmetry": "Ag", "relative_intensity": null, "raman_active": true, "kinetic_energy": "S 96%", "motion": "bends BS₃ groups"}, {"frequency_cm-1": 448, "symmetry": "Bu (⊥ b)", "relative_intensity": 0, "raman_active": false, "kinetic_energy": "S 99%", "motion": "stretches B–S symmetrically"}, {"frequency_cm-1": 449, "symmetry": "Au (∥ b)", "relative_intensity": 1, "raman_active": false, "kinetic_energy": "S 100%", "motion": "stretches B–S symmetrically"}, {"frequency_cm-1": 450, "symmetry": "Bg", "relative_intensity": null, "raman_active": true, "kinetic_energy": "S 99%", "motion": "stretches B–S symmetrically"}, {"frequency_cm-1": 450, "symmetry": "Ag", "relative_intensity": null, "raman_active": true, "kinetic_energy": "S 100%", "motion": "stretches B–S symmetrically"}, {"frequency_cm-1": 467, "symmetry": "Bg", "relative_intensity": null, "raman_active": true, "kinetic_energy": "B 88%", "motion": "bends BS₃ groups"}, {"frequency_cm-1": 471, "symmetry": "Bu (⊥ b)", "relative_intensity": 1, "raman_active": false, "kinetic_energy": "B 89%", "motion": "bends BS₃ groups"}, {"frequency_cm-1": 472, "symmetry": "Ag", "relative_intensity": null, "raman_active": true, "kinetic_energy": "B 88%", "motion": "bends BS₃ groups"}, {"frequency_cm-1": 477, "symmetry": "Au (∥ b)", "relative_intensity": 0, "raman_active": false, "kinetic_energy": "B 88%", "motion": "bends BS₃ groups"}, {"frequency_cm-1": 794, "symmetry": "Bu (⊥ b)", "relative_intensity": 38, "raman_active": false, "kinetic_energy": "B 84%, S 16%", "motion": "stretches B–S antisymmetrically"}, {"frequency_cm-1": 794, "symmetry": "Bg", "relative_intensity": null, "raman_active": true, "kinetic_energy": "B 84%, S 16%", "motion": "stretches B–S antisymmetrically"}, {"frequency_cm-1": 794, "symmetry": "Ag", "relative_intensity": null, "raman_active": true, "kinetic_energy": "B 84%, S 16%", "motion": "stretches B–S antisymmetrically"}, {"frequency_cm-1": 799, "symmetry": "Au (∥ b)", "relative_intensity": 82, "raman_active": false, "kinetic_energy": "B 84%, S 16%", "motion": "stretches B–S antisymmetrically"}, {"frequency_cm-1": 860, "symmetry": "Bu (⊥ b)", "relative_intensity": 100, "raman_active": false, "kinetic_energy": "B 85%", "motion": "stretches B–S antisymmetrically"}, {"frequency_cm-1": 863, "symmetry": "Au (∥ b)", "relative_intensity": 61, "raman_active": false, "kinetic_energy": "B 85%", "motion": "stretches B–S antisymmetrically"}, {"frequency_cm-1": 863, "symmetry": "Ag", "relative_intensity": null, "raman_active": true, "kinetic_energy": "B 85%", "motion": "stretches B–S antisymmetrically"}, {"frequency_cm-1": 877, "symmetry": "Bg", "relative_intensity": null, "raman_active": true, "kinetic_energy": "B 85%, S 15%", "motion": "stretches B–S antisymmetrically"}]}, "ground_state": {"method": "r²SCAN", "program": "dft", "energy_above_hull_meV_per_atom": 0, "magnetic_order": "none"}, "notes_on_the_results": {"notes": ["The second strongest line, at 799 cm⁻¹, is 82% as strong as the strongest, so a small error could make them change places.", "The Born charges, as means over directions and each element's atoms, are 2.46 for Sr, 1.44 for B and −1.71 for S."]}, "run_times": {"this_property": ["r²SCAN DFPT Γ-point phonons, permittivity and Born charges with their ground state (22 atoms, 32 k-points, further k-points of its own for the field's response): 81 s on 16 vCPUs (AMD EPYC)."]}}